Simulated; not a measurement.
{"formula": "Al4SiC4", "space_group": "P6_3mc", "property": "pair of antisites", "of": {"defect": "Al and Si on each other's sites", "charge": 0}, "method": {"name": "r²SCAN supercell, relaxed in a fixed cell", "program": "dft", "known_error": "It wasn't checked against measurement; in seven tests a larger cell changed it by up to 0.34 eV, and may change it by more where the two atoms aren't neighbours or leave their sites."}, "notes": ["Two nearby atoms of unlike elements, from among Al and Si, were exchanged in a supercell of 126 atoms that repeats every 8.7 Å, and all atoms were relaxed in the fixed cell.", "Only the neutral defect was calculated, though in a crystal with a gap a charged one may cost less.", "An element's sites are numbered in the order in which the structure lists them.", "The remaining notes are on the crystal's structure and ground state.", "The gap in r²SCAN is typically 20 to 30% too narrow, by our tests."], "caution": "Some of these results are doubtful; see the notes after them.", "structure": {"cell": {"a": 3.276, "c": 21.689}, "sites": [["Al", "2a", 0, 0, 0], ["Al", "2b", "1/3", "2/3", 0.0849], ["Al", "2b", "1/3", "2/3", 0.3035], ["Al", "2b", "1/3", "2/3", 0.8956], ["Si", "2a", 0, 0, 0.1858], ["C", "2a", 0, 0, 0.1], ["C", "2a", 0, 0, 0.3488], ["C", "2b", "1/3", "2/3", 0.2132], ["C", "2b", "1/3", "2/3", 0.9836]], "relaxed_in": "r²SCAN", "starting_structure": "a measured one from the Crystallography Open Database"}, "values": {"energy_to_exchange_two_nearby_atoms_eV": -0.82}, "ground_state": {"method": "r²SCAN", "program": "dft", "energy_above_hull_meV_per_atom": 51, "magnetic_order": "none"}, "notes_on_the_results": {"notes": ["The cheapest pair is Al1–Si (4.03 Å), whose exchange takes −0.82 eV. Since that is below zero, the crystal is lower with some atoms exchanged than in this order.", "The mean distance to the atoms that were nearest to each site goes from 1.92 to 1.85 Å with Si on Al1's site (3 C) and from 1.95 to 2.06 Å with Al on Si's site (4 C).", "The crystal's gap in r²SCAN is 1.47 eV, and the swap leaves no level deep in it, and no free electrons or holes.", "A learned potential (PET-OMat) gave DFT its first guesses, and found no other low minimum by pushing the atoms around this pair, leaving aside any in which it goes back. Also relaxed: Al2–Si (2.89 Å), 0.22 eV higher. Further pairs were relaxed only with that potential, which puts Al3–Si (3.18 Å) and Al4–Si (4.93 Å) higher, though it can misrank them.", "The remaining notes are on the crystal's structure and ground state.", "Learned potentials relaxed some other structures of this formula and put them higher, and DFT didn't calculate them, so one may still be lower."]}, "run_times": {"this_property": ["The learned potential PET-OMat, relaxations of a supercell with an antisite pair (126 atoms, 4 defect positions): 49 s on 16 vCPUs (AMD EPYC).", "r²SCAN relaxation in a fixed cell, 3 runs (126 atoms, 9 k-points): from 35 s (4 steps) to 40 s (5 steps) on 16 vCPUs (AMD EPYC), summing to 1.9 min.", "r²SCAN single point, 5 runs (126 atoms): from 29 s (12 k-points) to 62 s (9 k-points, spin-polarised) on 16 vCPUs (AMD EPYC), summing to 4.0 min.", "r²SCAN single point, 2 runs (18 atoms): 14 s (63 k-points) and 18 s (84 k-points) on 4 vCPUs (AMD EPYC).", "Together these used 1.8 vCPU-hours.", "Its runs, timed or not, include those on the perfect crystal."]}}